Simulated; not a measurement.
{"material": "amorphous SiO₂/largely crystalline HfO₂ with an oxide layer of Eu", "family": "dipole layers between amorphous silica and largely crystalline hafnia", "design": {"dopant": "Eu", "codopant": null, "share": 50}, "added_cations_1e14_per_cm2": {"Eu": 7.26}, "method": "Learned potentials made this structure. NEP89 quenched the two films, and PET-MAD relaxed them, and then, with every mass set to 25 u, melted the middle of the stack at 5000 K, held it at 3200 K for 4.5 ps, cooled it to 1400 K in 9 ps and then to 100 K, and relaxed it. r²SCAN in VASP at 420 eV (PAW, Γ point, dipole correction) then relaxed it for up to 12 steps, towards 0.12 eV/Å. Atoms tagged 0 stayed where the potentials put them, and those tagged 2 moved as one body. A threshold shift is the vacuum step of a blank, which is the same stack with a layer of HfO₂, less this stack's. The learned potential is poor for open 4f shells, so it melted Y in place of Eu, and only the DFT relaxation tells the two apart. There Eu is trivalent, with its 4f electrons held in the core, so their levels are left out of the gap. Our DFT code has no PAW file of Eu, Gd or Yb with 4f in the core, so VASP calculated these cells. The undoped ones are our DFT code's.", "check_against_measurements": "This method missed its check: for six elements, differences between mean shifts were 0.32 V off, where 0.25 was allowed and predicting no change gives 0.44. That supports a large change's direction, and not its size. The other quantities are unchecked. No measured shift was compared for Eu.", "limits": "There is no silicon channel, gate metal or fixed charge, and the layer was put at the interface by hand. The potentials have no explicit long-range electrostatics. PET-MAD's energies favour large dipoles more than r²SCAN's do, so it probably exaggerates differences between layers. The slab's free faces can set its gap. The melt's height is fixed by an assumed volume for each oxide, which the added thickness mostly repeats.", "note": "This is one small glass. Its step scatters from glass to glass by 0.6 to 1.2 V, depending on the layer, so only the mean of many is a prediction. A state's shares are of its weight inside VASP's PAW spheres, and another division would give other shares.", "zero_of_the_shifts": "The blank only adds HfO₂ to HfO₂, which should shift nothing, yet its vacuum step lies 0.26 ± 0.05 V from that of the stack with no layer, for an unknown cause. So the zero of these shifts is unsure by about that much, and those from the blank were mostly more negative than the measured ones.", "threshold_shift_of_all_cells_V": {"mean": -0.406, "standard_error": 0.071, "cells": 128, "mean_from_the_stack_with_no_layer": -0.141}, "r2SCAN": {"vacuum_step_hafnia_less_silica_eV": -1.18, "slab_gap_eV": 3.771, "highest_filled_state_shares": {"O": 0.93, "Si": 0.01, "Hf": 0.0, "Eu": 0.06}, "lowest_empty_state_shares": {"O": 0.18, "Si": 0.0, "Hf": 0.81, "Eu": 0.01}, "threshold_shift_V": -0.438, "largest_force_left_eV_per_angstrom": 0.09, "dopants": {"Eu": {"effective_coordination_number": 5.93, "oxygen_bond_angstrom": 2.34, "share_of_its_oxygens_on_Si": 0.41, "share_of_its_oxygens_on_Hf": 0.59}}, "Si_O_Si_bridges": 43, "oxygens_on_one_Si": 10, "O_O_bonds": 0}, "structure_from_the_learned_potentials": {"cell_angstrom": [10.5, 10.5, 30.0], "elements": "O O O O O O Si Si O Si Si O Si Si O O O Si O O O O O Si O Si O O O O O O Si O O Si Si Si O Si O O O O Si O O O Si O O Si Si Si O Si O O O Si O Si O O O Si O O O Si O O O Hf O Hf O O Hf O O O O O Hf Hf O O O O O O Hf O Hf O O O O Hf O O O O O O Hf Hf Hf Hf O O Hf O O O Hf Hf O O O Hf O O O Hf Hf Hf O Hf O O O Hf Hf O O Hf O O O O O Hf O Eu Eu O O O O Eu O O Eu Eu O O Eu Eu O Eu O O", "tags": "01001011010111000000111110000110010111011001010100001110001000111111111121122112221212221211211211112221111212112222212221212222212112111211211111111111111111111111", "positions_angstrom": [[6.141, 8.973, 7.778], [10.314, 5.086, 12.12], [9.391, 1.949, 9.538], [10.166, 5.298, 6.732], [1.016, 7.854, 10.373], [6.963, 2.756, 8.891], [8.354, 3.211, 9.656], [6.381, 1.931, 14.426], [1.742, 6.793, 5.96], [4.452, 8.752, 10.953], [8.683, 5.002, 7.338], [8.345, 0.252, 11.537], [9.034, 4.171, 12.501], [3.548, 9.932, 14.653], [5.403, 3.307, 6.933], [3.148, 7.397, 8.137], [1.824, 9.548, 8.461], [3.17, 6.574, 6.732], [3.683, 3.306, 8.911], [4.172, 9.455, 9.528], [5.716, 1.283, 11.465], [9.632, 2.976, 13.454], [2.038, 6.59, 12.327], [3.372, 3.606, 10.513], [4.606, 7.184, 10.628], [0.199, 6.823, 6.483], [8.494, 9.266, 7.054], [4.538, 7.1, 6.004], [6.724, 8.22, 5.483], [3.372, 2.299, 11.486], [2.844, 0.404, 15.78], [7.877, 6.436, 7.117], [0.592, 8.653, 9.048], [1.951, 4.334, 10.815], [10.077, 9.801, 9.532], [9.004, 0.398, 10.021], [1.594, 8.132, 11.879], [6.768, 0.158, 11.995], [7.638, 0.006, 9.292], [6.971, 6.324, 12.847], [2.825, 8.536, 14.364], [3.407, 5.007, 6.984], [8.854, 4.558, 8.912], [2.086, 4.51, 13.583], [5.357, 8.448, 6.421], [7.901, 5.004, 13.342], [4.016, 9.436, 6.763], [7.647, 2.845, 15.061], [8.147, 7.855, 6.272], [7.968, 3.675, 6.653], [6.979, 1.038, 6.945], [7.304, 10.127, 7.766], [4.474, 1.667, 12.465], [5.364, 5.793, 10.41], [6.914, 0.62, 13.6], [4.506, 4.257, 7.9], [0.11, 7.644, 7.884], [5.345, 5.358, 8.813], [5.846, 9.296, 11.713], [3.329, 9.028, 8.212], [9.567, 7.525, 5.504], [6.842, 2.643, 7.281], [8.259, 3.523, 11.236], [5.784, 1.487, 15.841], [3.039, 8.915, 11.742], [9.362, 2.807, 15.035], [4.544, 4.576, 11.103], [1.752, 2.658, 16.692], [6.762, 6.013, 11.23], [1.452, 5.028, 12.216], [0.486, 8.655, 12.89], [3.905, 0.44, 13.366], [10.307, 3.485, 24.515], [1.646, 7.777, 17.557], [8.49, 6.923, 16.199], [10.305, 10.175, 22.99], [5.055, 9.057, 22.702], [6.886, 5.08, 20.899], [4.596, 9.403, 17.58], [5.055, 6.335, 22.503], [5.056, 3.805, 22.693], [6.803, 3.486, 24.513], [2.734, 4.666, 20.81], [8.555, 9.06, 22.697], [5.7, 7.212, 20.496], [6.805, 4.924, 22.983], [10.308, 6.291, 24.455], [10.303, 1.042, 24.467], [1.519, 1.323, 19.295], [1.554, 9.055, 22.698], [10.097, 6.799, 18.875], [2.324, 9.668, 18.145], [1.554, 7.583, 24.087], [3.434, 10.391, 20.909], [4.355, 5.764, 17.462], [8.556, 3.81, 22.701], [9.082, 0.119, 18.418], [2.311, 5.893, 18.206], [3.604, 7.658, 16.949], [5.163, 0.873, 20.255], [5.063, 1.084, 22.506], [8.555, 6.338, 22.5], [3.302, 8.731, 24.517], [5.01, 5.777, 19.371], [4.608, 0.795, 18.264], [0.853, 4.104, 18.812], [8.686, 5.822, 20.057], [1.555, 2.336, 24.092], [8.656, 0.888, 20.29], [5.054, 7.584, 24.09], [3.28, 4.684, 16.122], [6.601, 9.237, 17.443], [10.307, 4.922, 22.984], [3.306, 6.289, 24.459], [1.56, 6.332, 22.501], [10.303, 8.732, 24.514], [3.305, 10.169, 22.989], [1.692, 9.93, 20.126], [6.804, 6.292, 24.458], [6.806, 8.733, 24.516], [8.556, 1.09, 22.506], [1.167, 2.948, 20.375], [1.557, 3.803, 22.697], [5.437, 3.899, 17.534], [3.306, 3.483, 24.514], [3.306, 4.921, 22.984], [8.554, 7.588, 24.085], [5.057, 2.338, 24.088], [3.308, 1.041, 24.458], [6.145, 3.8, 19.435], [1.551, 1.083, 22.509], [7.943, 4.741, 18.558], [7.079, 1.985, 19.393], [6.805, 10.176, 22.991], [1.234, 4.566, 16.833], [10.296, 10.136, 20.853], [4.67, 2.748, 20.201], [8.556, 2.337, 24.092], [6.86, 10.379, 20.88], [1.764, 7.924, 19.798], [6.81, 1.043, 24.466], [4.847, 8.585, 19.449], [9.816, 2.452, 20.55], [1.464, 5.963, 20.102], [4.936, 9.49, 15.432], [0.931, 0.656, 17.073], [7.716, 0.599, 16.749], [0.195, 8.913, 16.744], [9.707, 1.448, 15.798], [8.374, 9.466, 15.556], [1.174, 6.499, 15.878], [3.925, 2.359, 16.645], [5.556, 6.49, 13.646], [7.898, 7.56, 13.38], [8.724, 8.352, 17.884], [7.628, 5.001, 16.422], [5.882, 6.349, 16.385], [10.354, 5.036, 20.934], [3.155, 6.339, 14.361], [6.634, 8.109, 15.186], [9.794, 4.108, 15.922], [9.906, 8.072, 14.693], [7.547, 7.492, 19.806], [5.215, 2.687, 13.575]]}, "structure_after_r2SCAN": {"cell_angstrom": [10.5, 10.5, 30.0], "elements": "O O O O O O Si Si O Si Si O Si Si O O O Si O O O O O Si O Si O O O O O O Si O O Si Si Si O Si O O O O Si O O O Si O O Si Si Si O Si O O O Si O Si O O O Si O O O Si O O O Hf O Hf O O Hf O O O O O Hf Hf O O O O O O Hf O Hf O O O O Hf O O O O O O Hf Hf Hf Hf O O Hf O O O Hf Hf O O O Hf O O O Hf Hf Hf O Hf O O O Hf Hf O O Hf O O O O O Hf O Eu Eu O O O O Eu O O Eu Eu O O Eu Eu O Eu O O", "tags": "01001011010111000000111110000110010111011001010100001110001000111111111121122112221212221211211211112221111212112222212221212222212112111211211111111111111111111111", "positions_angstrom": [[6.141, 8.973, 7.778], [10.297, 4.991, 12.151], [9.391, 1.949, 9.538], [10.166, 5.298, 6.732], [1.055, 7.808, 10.324], [6.963, 2.756, 8.891], [8.352, 3.204, 9.642], [6.352, 1.786, 14.362], [1.742, 6.793, 5.96], [4.482, 8.693, 10.92], [8.683, 5.002, 7.338], [8.36, 0.222, 11.526], [9.047, 4.021, 12.489], [3.554, 9.788, 14.571], [5.403, 3.307, 6.933], [3.148, 7.397, 8.137], [1.824, 9.548, 8.461], [3.17, 6.574, 6.732], [3.683, 3.306, 8.911], [4.172, 9.455, 9.528], [5.718, 1.165, 11.398], [9.656, 2.773, 13.345], [1.99, 6.516, 12.308], [3.361, 3.556, 10.509], [4.655, 7.132, 10.607], [0.199, 6.823, 6.483], [8.494, 9.266, 7.054], [4.538, 7.1, 6.004], [6.724, 8.22, 5.483], [3.377, 2.219, 11.435], [2.861, 0.218, 15.716], [7.877, 6.436, 7.117], [0.592, 8.653, 9.048], [1.928, 4.269, 10.792], [10.077, 9.801, 9.532], [9.012, 0.396, 10.019], [1.619, 8.073, 11.839], [6.782, 0.062, 11.951], [7.638, 0.006, 9.292], [7.041, 6.141, 12.762], [2.765, 8.423, 14.276], [3.407, 5.007, 6.984], [8.854, 4.558, 8.912], [2.096, 4.4, 13.54], [5.357, 8.448, 6.421], [7.899, 4.813, 13.349], [4.016, 9.436, 6.763], [7.676, 2.618, 14.98], [8.147, 7.855, 6.272], [7.968, 3.675, 6.653], [6.979, 1.038, 6.945], [7.304, 10.127, 7.766], [4.478, 1.561, 12.4], [5.374, 5.725, 10.407], [6.888, 0.461, 13.563], [4.506, 4.257, 7.9], [0.11, 7.644, 7.884], [5.345, 5.358, 8.813], [5.888, 9.19, 11.674], [3.329, 9.028, 8.212], [9.567, 7.525, 5.504], [6.842, 2.643, 7.281], [8.235, 3.462, 11.218], [5.726, 1.337, 15.754], [3.074, 8.823, 11.708], [9.395, 2.571, 14.924], [4.521, 4.536, 11.109], [1.705, 2.422, 16.484], [6.812, 5.863, 11.156], [1.438, 4.951, 12.201], [0.489, 8.661, 12.775], [3.922, 0.327, 13.304], [10.405, 3.078, 24.333], [1.704, 7.482, 17.449], [8.516, 6.667, 16.088], [10.403, 9.768, 22.808], [5.154, 8.65, 22.521], [6.97, 4.708, 20.761], [4.641, 9.01, 17.457], [5.153, 5.928, 22.322], [5.154, 3.399, 22.512], [6.901, 3.079, 24.331], [2.803, 4.327, 20.65], [8.653, 8.654, 22.515], [5.784, 6.806, 20.371], [6.903, 4.517, 22.802], [10.406, 5.884, 24.273], [10.401, 0.635, 24.285], [1.692, 1.032, 19.136], [1.652, 8.649, 22.516], [10.184, 6.397, 18.788], [2.444, 9.331, 18.018], [1.652, 7.176, 23.905], [3.573, 9.987, 20.742], [4.396, 5.492, 17.393], [8.654, 3.404, 22.519], [9.147, -0.116, 18.284], [2.386, 5.636, 18.116], [3.606, 7.329, 16.714], [5.281, 0.565, 20.128], [5.161, 0.678, 22.324], [8.653, 5.931, 22.319], [3.4, 8.324, 24.335], [5.072, 5.361, 19.292], [4.766, 0.35, 18.185], [0.976, 3.796, 18.656], [8.779, 5.434, 19.927], [1.653, 1.93, 23.91], [8.75, 0.563, 20.163], [5.153, 7.178, 23.908], [3.326, 4.407, 16.092], [6.645, 8.916, 17.313], [10.405, 4.515, 22.802], [3.404, 5.882, 24.277], [1.658, 5.926, 22.319], [10.402, 8.326, 24.332], [3.403, 9.763, 22.807], [1.806, 9.634, 19.973], [6.902, 5.885, 24.276], [6.904, 8.327, 24.334], [8.654, 0.683, 22.324], [1.283, 2.66, 20.211], [1.655, 3.396, 22.515], [5.555, 3.669, 17.397], [3.404, 3.076, 24.332], [3.404, 4.514, 22.802], [8.652, 7.181, 23.904], [5.155, 1.931, 23.906], [3.406, 0.634, 24.276], [6.203, 3.493, 19.293], [1.649, 0.676, 22.327], [8.026, 4.356, 18.449], [7.126, 1.667, 19.379], [6.904, 9.769, 22.809], [1.278, 4.309, 16.688], [10.388, 9.786, 20.679], [4.663, 2.408, 19.903], [8.654, 1.93, 23.91], [6.947, 9.974, 20.71], [1.773, 7.636, 19.685], [6.908, 0.636, 24.284], [4.868, 8.033, 19.22], [9.956, 2.078, 20.396], [1.521, 5.666, 19.978], [4.936, 9.285, 15.331], [0.899, 0.384, 16.95], [7.696, 0.37, 16.636], [0.249, 8.621, 16.695], [9.707, 1.195, 15.648], [8.469, 9.243, 15.451], [1.204, 6.245, 15.794], [3.906, 2.062, 16.807], [5.623, 6.326, 13.541], [8.003, 7.36, 13.228], [8.772, 8.057, 17.816], [7.604, 4.718, 16.29], [5.876, 6.147, 16.309], [10.453, 4.636, 20.778], [3.264, 6.201, 14.343], [6.692, 7.906, 15.061], [9.848, 3.864, 15.8], [10.008, 7.836, 14.573], [7.614, 7.083, 19.692], [5.254, 2.583, 13.473]]}, "run_times": ["melt and quench of 2 cells with the learned potential PET-MAD, 64 runs (164 atoms): 2,331 to 5,099 s each on 4 vCPUs (AMD EPYC, Intel Xeon).", "r²SCAN relaxation in VASP, 128 runs (164 atoms): 930 to 4,250 s each on 16 vCPUs (AMD EPYC, Intel Xeon).", "HSE06 single point in VASP, 4 runs (164 atoms): 1,273 to 1,551 s each on 16 vCPUs (AMD EPYC)."]}